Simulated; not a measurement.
{"formula": "ZrNi4Cu", "space_group": "F-43m", "property": "plasma frequency and Fermi velocity", "method": {"name": "r²SCAN", "program": "The DFT code and BoltzTraP2 26.3.1", "known_error": "In our tests on 28 metals, its plasma frequencies missed the measured ones by 13% in the median and were mostly too high, most of all in the magnets Fe and FeSn, at 1.7 and 2.6 times the measured."}, "notes": ["BoltzTraP2 interpolated the bands from 104 irreducible k-points. The sums over the Fermi surface are at 300 K, without spin–orbit coupling. The plasma frequency is Drude's, unscreened. All electrons are taken to have one mean free path λ, which isn't calculated. Correlations that make electrons heavier are left out."], "values": {"plasma_frequency_eV": 3.81, "rms_fermi_velocity_1e5_m_per_s": 3.44, "resistivity_times_mean_free_path_1e-16_ohm_m2": 11.9}, "structure": {"cell": {"a": 6.667}, "sites": [["Zr", "4a", 0, 0, 0], ["Ni", "16e", 0.6239, 0.6239, 0.6239], ["Cu", "4c", 0.25, 0.25, 0.25]], "relaxed_in": "r²SCAN", "starting_structure": "a calculated one from the Open Quantum Materials Database"}, "ground_state": {"method": "r²SCAN", "program": "dft", "energy_above_hull_meV_per_atom": 0, "magnetic_order": "none"}, "notes_on_the_results": {"notes": ["On their own k-mesh, these sums have 0.58 states per eV and atom at the Fermi level."]}, "run_times": {"this_property": ["r²SCAN single point with band energies, 3 runs (6 atoms, 9×9×9 k-mesh): from 10 s (bands at 45 k-points) to 25 s (bands at 320 k-points) on 4 vCPUs (AMD EPYC), summing to 47 s.", "BoltzTraP2, band interpolation and Boltzmann transport, 2 runs (6 atoms, 6 bands): 5 s (45 irreducible k-points) and 5 s (104 irreducible k-points) on 4 vCPUs (AMD EPYC).", "Together these used 3.8 vCPU-minutes."]}}